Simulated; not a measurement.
{"formula": "Mg3AuAl3Ge2", "space_group": "P-62m", "property": "Bader charges", "method": {"name": "r²SCAN, with Bader's analysis of the density", "program": "our DFT code", "known_error": "In our tests on over 100 crystals, our DFT code's and VASP's mean charges of an element differed by 0.01 e in the median, and by about 0.3 e at most, in perchlorates, where our DFT code's match a calculation with all the electrons."}, "notes": ["A Bader charge is not an oxidation state: in a salt it's usually smaller, and in an alloy it also counts how the atoms share the space.", "Our own script averages the atoms' charges, and gives any maximum of the density on a bond between two like atoms of a non-metal or metalloid to those atoms.", "Electrons between the atoms, as in an electride, count as an atom's unless the density has a maximum there.", "The values leave out spin–orbit coupling."], "values": {"mean_charges_e": {"Mg": 1.61, "Au": -3.94, "Al": 1.55, "Ge": -2.77}, "mean_basin_volumes_Å3": {"Mg": 6.4, "Au": 39.3, "Al": 9.7, "Ge": 36.8}}, "structure": {"cell": {"a": 6.725, "c": 4.113}, "sites": [["Mg", "3f", 0.4085, 0, 0], ["Au", "1a", 0, 0, 0], ["Al", "3g", 0.7531, 0, 0.5], ["Ge", "2d", "1/3", "2/3", 0.5]], "relaxed_in": "r²SCAN", "starting_structure": "a calculated one from the Alexandria database"}, "ground_state": {"method": "r²SCAN", "program": "our DFT code", "energy_above_hull_meV_per_atom": 32, "magnetic_order": "none"}, "run_times": {"this_property": ["Our DFT code, r²SCAN single point with Bader charges (9 atoms, 768 k-points): 30 s on 4 vCPUs (AMD EPYC)."]}}